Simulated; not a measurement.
{"material": "A free film of wurtzite (P6₃mc) GaN with (0001) faces, 6 layers of cations thick, in a 2×2 cell, at its crystal's own lattice, with 4 × (F⁻ added on the polarisation's positive face and H⁺ added on its negative one) in the cell", "series": ["A free film of a compound in the phase wurtzite (P6₃mc) with (0001) faces, 6 layers of cations thick, in a 2×2 cell, at its crystal's own lattice, with 4 × (F⁻ added on the polarisation's positive face and H⁺ added on its negative one) in the cell. What changes is the compound.", "A free film of wurtzite (P6₃mc) GaN with (0001) faces, 6 layers of cations thick, in a 2×2 cell, at its crystal's own lattice. What changes is what cancels the polarisation's bound charge.", "A free film of wurtzite (P6₃mc) GaN with (0001) faces, 6 layers of cations thick, in a 2×2 cell, at its crystal's own lattice, with n × (F⁻ added on the polarisation's positive face and H⁺ added on its negative one) in the cell. What changes is the number n."], "method": "Plane-wave PAW DFT in VASP 6.6.1, with static nuclei and a 600 eV cutoff, on a neutral periodic film of Ga24N24F4H4 with 14 Å of vacuum and a dipole correction. It was cut from the crystal's r²SCAN+rVV10 structure (indexed on a cell of 3.185, 3.185 and 5.188 Å at 90.0°, 90.0° and 120.0°), with a face of 6.369 × 6.369 Å at 60.0°. Energies are on a 3×3 k-mesh. There is no vibrational energy, substrate or electrode. The learned potential PET-MAD, with an electrostatic term of ours, relaxed 918 arrangements of a face on 1 cut of the crystal, with the inside held, and then 12 whole films. With its steps, r²SCAN+rVV10 relaxed 1 structure. No larger cell was searched, and no other phase unless the film fell into it. Its cations were cut only as they can be in the face's smallest cell. Every atom was free, with no symmetry. The other functionals' values are single points on that structure and on its crystal's. By our own marks, a film keeps its phase if at most a twentieth of its middle layers' bonds break, as few are new, and as vectors they lie within 0.28 Å of the crystal's on average. A bond that moves by over 1.2 Å counts as broken.", "known_errors": ["We have no measured energy for this sort of ending.", "The crystals' ionisation energies in HSE06, one-shot or self-consistent, against 9 from photoemission on oxides and GaN: 7% off on average (our mark is 10%), and 3 are too large in size; the changes between them are 71% off (mark 50%), and 24 of 27 go the right way. This missed our marks.", "A search with twice the effort, from another seed, found a lower form, by over 0.02 J/m², in 3 of 34 films with an ending or moved ions that keep their phase. The largest gain was 0.09 J/m², or 8% of their mean surface energy.", "The records give the forms so found, but a film with no such start may have missed as much.", "With hydrogen on the faces, the levels depend on which of several nearly tied arrangements is lowest. In 33 of our first 94 watered films with several forms, those within 0.1 eV of each other differed by over 0.5 eV in the vacuum's step, and by up to 1.9 eV, or 30% of an ionisation energy.", "In PBEsol, Quantum ESPRESSO's energies for each area differ from VASP's by 1.1% on average, in 82 of our bare films.", "On average over the 22 of our bare GaN films that had both, one-shot HSE06 differs from self-consistent HSE06 by 0.2% in the energy for each area, +0.15 eV (+2.4%) in the ionisation energy and -0.00 eV (-0.1%) in the gap."], "doubts": ["Some of these results are doubtful; see the notes after them."], "thickness_at_the_crystal's_density_nm": 1.56, "r²SCAN+rVV10_phase": "Of the 48 bonds that its middle has as cut, it has broken 0, and it has made 0 new. As vectors they lie 0.07 Å from the crystal's. The coordination there is 4.0. So it keeps its phase.", "energies": {"about": "The film's energy over that of its crystal and the gases, for the area of its two faces, so it's their mean. The cell takes up 4 HF, as free molecules at 0 K.", "excess_energy_J_per_m2": {"r²SCAN+rVV10": 0.309, "r²SCAN": 0.197, "PBEsol": 0.274, "LDA": 0.173, "spread_as_percent_of_the_main_value": 44}, "the_compound's_usual_phase": "wurtzite (P6₃mc)", "the_film's_energy_over_that_phase's_crystal_and_the_gases_meV_per_cation": {"r²SCAN+rVV10": 56.4, "r²SCAN": 36.0, "PBEsol": 50.1, "LDA": 31.7}, "energy_of_the_change_from_the_bare_film_eV": {"for": "each pair of charges", "r²SCAN+rVV10": -3.506, "r²SCAN": -3.398, "PBEsol": -3.081, "LDA": -3.343, "methods_agree_on_the_sign": "yes"}}, "r²SCAN+rVV10_stress": {"about": "The film's stress beyond its crystal's, as the mean of its two faces. It's positive where a face would shrink, and x is along the cell's first axis.", "excess_stress_N_per_m": {"xx": 2.62, "yy": 2.51, "xy": 0.0}}, "r²SCAN+rVV10_polarisation": {"the_crystal's_bound_charge_by_formal_charges": "2.96 e on each face of the cell (135 μC/cm²), positive on the top", "opposite_charge_of_the_moved_ions_e": 4, "cations'_mean_shift_against_the_anions_along_x_y_and_the_normal_A": {"in_the_crystal": [0.0, 0.0, 0.64], "in_the_film's_middle": [0.0, 0.0, 0.713]}, "about_that_shift": "The film's is the crystal's, plus the mean change in each middle cation's offset from the centre of the 5 anions that are its nearest in the unstrained crystal.", "that_shift_in_the_middle_along_the_crystal's_as_percent_of_it": 111}, "levels_eV": {"the_top's_vacuum_over_the_bottom's": {"r²SCAN+rVV10": 6.13, "r²SCAN": 6.29, "PBEsol": 6.11, "LDA": 6.23}, "a_triplet's_energy_over_this_state_in_r²SCAN+rVV10": "about 1.4. "}, "r²SCAN+rVV10_structure": {"about": "Coordinations are Hoppe's effective ones, with their weighted bond lengths. An anion's charge is Bader's, with its hydrogens'. A face's anions are those down to 1.2 Å under its outer layer of cations.", "space_group_within_0.05_A": "P1", "its_cut_leaves_two_like_faces": false, "the_crystal": {"coordination": 4.0, "bond_A": 1.949, "bader_charge_e": 1.62, "anions": ["8 N on 4 cations at 1.95 Å, -1.62 e"]}, "layers_of_cations_from_the_top": {"coordination": [5.0, 4.0, 4.0, 4.0, 4.0, 4.0], "bond_A": [2.03, 1.949, 1.95, 1.95, 1.952, 1.939], "bader_charge_e": [1.84, 1.62, 1.62, 1.62, 1.61, 1.62]}, "spacings_between_them_A": [2.667, 2.613, 2.61, 2.611, 2.617], "their_changes_from_the_crystal's_percent": [2.8, 0.7, 0.6, 0.6, 0.9], "each_face's_anions_and_any_foreign_ones_inside": {"top": ["3 F on 2 cations at 2.08 Å, -0.76 e", "1 F on 3 cations at 2.17 Å, -0.77 e", "4 N on 4 cations at 1.97 Å, -1.53 e"], "bottom": ["4 NH on 3 cations at 1.96 Å, -1.15 e"]}, "cell_A": [[6.369, 0.0, 0.0], [3.185, 5.516, 0.0], [0.0, 0.0, 30.0]], "fractional_positions": {"F": "0.5262 0.5184 0.7670; 0.0021 0.9678 0.7666; 0.4613 0.0210 0.7664; 0.0082 0.4888 0.7653", "Ga": "0.3357 0.8323 0.7282; 0.8202 0.3498 0.7264; 0.3234 0.3223 0.7259; 0.8473 0.8343 0.7256; 0.6645 0.1691 0.6383; 0.1700 0.6646 0.6376; 0.6664 0.6716 0.6375; 0.1622 0.1662 0.6373; 0.8336 0.8349 0.5507; 0.3329 0.3332 0.5506; 0.8316 0.3350 0.5506; 0.3332 0.8338 0.5504; 0.1662 0.1677 0.4636; 0.1666 0.6674 0.4636; 0.6667 0.6678 0.4636; 0.6664 0.1677 0.4635; 0.3335 0.8344 0.3766; 0.8334 0.3345 0.3765; 0.3334 0.3344 0.3765; 0.8335 0.8345 0.3765; 0.6668 0.6680 0.2893; 0.1668 0.1679 0.2893; 0.1668 0.6680 0.2893; 0.6668 0.1680 0.2893", "N": "0.6615 0.1711 0.7019; 0.1782 0.6568 0.7006; 0.6679 0.6795 0.7004; 0.1534 0.1636 0.7001; 0.8353 0.8360 0.6140; 0.3322 0.3314 0.6139; 0.8289 0.3371 0.6138; 0.3336 0.8334 0.6135; 0.1654 0.1676 0.5269; 0.1667 0.6668 0.5268; 0.6667 0.6683 0.5268; 0.6659 0.1678 0.5268; 0.3332 0.8343 0.4398; 0.8330 0.3345 0.4398; 0.3331 0.3342 0.4398; 0.8334 0.8344 0.4398; 0.6668 0.6679 0.3526; 0.1668 0.1678 0.3526; 0.1669 0.6678 0.3526; 0.6668 0.1678 0.3526; 0.8335 0.8346 0.2671; 0.3334 0.3346 0.2671; 0.8334 0.3346 0.2671; 0.3335 0.8346 0.2671", "H": "0.8334 0.8346 0.2330; 0.3334 0.3346 0.2330; 0.8334 0.3347 0.2330; 0.3334 0.8346 0.2330"}}, "notes_on_the_results": {"doubts": ["The relaxation of the film didn't fully settle, and a force of 0.03 eV/Å is left.", "The gap of the film is closed in r²SCAN+rVV10, so electrons may have moved between its faces or into empty states. Its k-mesh is then too coarse, so its energies and the vacuum's step are unsure, and no band edge is given.", "By formal charges, the crystal's polarisation and any moved ions leave over 11 μC/cm² on each face. So its energy and stress include those of the field and the changed polarisation throughout it, and aren't its faces' own."]}, "run_times": ["a crystal's r²SCAN+rVV10 relaxation in VASP, with steps from PET-MAD (4 atoms): 391 s on 8 vCPUs (AMD EPYC).", "a search of the faces with the learned potential PET-MAD, 5 runs (12 to 56 atoms): 56 to 287 s each on 16 vCPUs (AMD EPYC, Intel Xeon).", "a film's r²SCAN+rVV10 relaxation in VASP, with steps from PET-MAD, 4 runs (56 atoms): 2,383 to 5,750 s each on 32 vCPUs (AMD EPYC, Intel Xeon).", "relaxations with the learned potential PET-MAD, 2 runs (12 to 56 atoms): 34 to 45 s each on 8 vCPUs (AMD EPYC, Intel Xeon).", "a film's single points in VASP, in r²SCAN+rVV10, r²SCAN, PBEsol and the LDA, with Bader's charges by critic2 (56 atoms): 2,622 s on 32 vCPUs (AMD EPYC).", "a film's r²SCAN+rVV10 single point in VASP, as a triplet (56 atoms): 895 s on 32 vCPUs (Intel Xeon).", "a crystal's single points in VASP, in r²SCAN+rVV10, r²SCAN, PBEsol and the LDA, with Bader's charges by critic2 (16 atoms): 402 s on 16 vCPUs (AMD EPYC).", "a crystal's single points in VASP, in r²SCAN+rVV10, r²SCAN, PBEsol and the LDA, with Bader's charges by critic2, 2 runs (4 atoms): 160 to 286 s each on 8 vCPUs (AMD EPYC).", "a film's r²SCAN+rVV10 relaxation in VASP, with steps from PET-MAD, 3 runs (12 atoms): 466 to 2,249 s each on 8 vCPUs (AMD EPYC, Intel Xeon).", "a film's single points in VASP, in r²SCAN+rVV10, r²SCAN, PBEsol and the LDA, with Bader's charges by critic2 (12 atoms): 1,601 s on 8 vCPUs (AMD EPYC).", "a film's r²SCAN+rVV10 single point in VASP, as a triplet (12 atoms): 935 s on 8 vCPUs (AMD EPYC).", "a molecule's r²SCAN+rVV10 relaxation in VASP, and its single points in the other functionals (2 atoms): 496 s on 16 vCPUs (AMD EPYC).", "a crystal's one-shot HSE06 single point in VASP, after one in r²SCAN+rVV10 (4 atoms): 320 s on 8 vCPUs (AMD EPYC).", "a crystal's one-shot HSE06 single point in VASP, after one in r²SCAN+rVV10 (16 atoms): 633 s on 16 vCPUs (AMD EPYC)."]}